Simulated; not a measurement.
{"fragment": "CH3CHCH2", "formula": "C3H6", "face": "Rh(211)", "about": "Part of a network of reactions for the thermal atomic layer deposition of Rh on itself. The slab was cut from the crystal at rev-vdW-DF2's lattice (a = 3.811 Å), and is 8.4 Å thick, with its lowest 50% of atoms held. It has (111) terraces three atoms wide, between (100) steps. In rev-vdW-DF2's tests of this slab with Cl, CO and an adatom, a finer k-mesh than the energies' moved an energy of adsorption by up to 0.02 eV (1.3%), a wider cell (where the site was the same) by 0.006 eV (0.4%), and more held layers by 0.03 eV (1.7%), where the percentages are of those energies' mean size. The clean slab has no moment in rev-vdW-DF2, but r²SCAN+rVV10 has a magnetic state that is 2 meV an atom lower, which isn't used.", "method": "Plane-wave PAW DFT. rev-vdW-DF2 made the structures and vibrations, from starts that learned potentials proposed, and r²SCAN+rVV10, optB88-vdW and RPBE are single points on those structures. optB88-vdW is close kin to rev-vdW-DF2, so their agreement shows little, and RPBE has no dispersion, so it binds large fragments too weakly. A star marks what is adsorbed. Each fragment is alone in its cell on a clean face, where a film that grows is crowded and rough. Energies are electronic, with no zero-point energy unless they say so. The slab is Rh72, with its lowest 36 atoms held, in a cell of 1.07 nm² by 25 Å, with a dipole correction. Its k-mesh is 2×2 shifted for structures and 3×3 for energies, which are extrapolated from a Gaussian smearing of 0.2 eV. Each energy had a search for lower electronic states. rev-vdW-DF2's also tested for a magnet, and the other methods have spin only where it found one. Free molecules and solids were relaxed in rev-vdW-DF2 too, in cells and meshes of their own, and each method has one cutoff for them and the slab. Atoms count as bonded within 1.22 times the sum of their covalent radii plus 0.1 Å, and hollows of different stacking aren't told apart. Wavenumbers are with the slab held still, so by the reduced mass the stretch of a bond to one of its atoms is too low, by up to about half where that atom is much the lighter.", "search": "The learned potential PET-MAD relaxed 112 starts, which were made by docking it at random sites. It then tried 64 changes to the lowest. Another learned potential relaxed 144 more starts. DFT relaxed 5 of the proposed structures.", "known_errors": ["Against 9 binding energies of H, O and small molecules on Ru, Rh and Ir, derived from measurements, the mean absolute error was 0.33 eV (29% of the mean size) in rev-vdW-DF2, 0.49 (43%) in r²SCAN+rVV10, 0.33 (29%) in optB88-vdW and 0.29 (25%) in RPBE. In rev-vdW-DF2, all of them were too strong. RPBE's error is mostly that of NH₃ and two alkanes, which it binds too weakly or not at all. In rev-vdW-DF2, 7 differences between them of over 0.2 eV (0.61 on average) were 25% off, and 100% had the right sign. So rev-vdW-DF2 missed our pass mark (0.2 eV and 25%, with differences under 50% off and 85% right in sign). Trends between faces are barely tested. No measured case had a halogen, a precursor or a large ligand, or was on Mo or a compound.", "A random 75 early fragments were searched again, about three times as hard and from another seed. In rev-vdW-DF2 that found a state over 0.1 eV lower (3% of a mean formation energy) in 6 of them, by at most 0.8 eV. The larger ones among them had had about 50 to 65 starts on PET-MAD, where later ones have 112."], "adsorption_energy_eV": {"reaction": "CH3CHCH2(g) → CH3CHCH2*", "rev-vdW-DF2": -1.68, "r²SCAN+rVV10": -1.95, "optB88-vdW": -1.64, "RPBE": -0.77, "range": "1.18 eV, 78% of their mean size (0.31 eV without RPBE)", "signs": "agree"}, "formation_energy_eV": {"reaction": "3 CH4(g) → CH3CHCH2* + 3 H2(g)", "rev-vdW-DF2": 1.15, "r²SCAN+rVV10": 1.21, "optB88-vdW": 1.16, "RPBE": 2.27, "range": "1.12 eV, 77% of their mean size (0.06 eV without RPBE)", "signs": "agree"}, "desorption": {"about": "Whole, by detailed balance with an ideal gas, assuming that every collision sticks with no barrier, on 15 sites a nm². It may react sooner. The adsorbate's atoms vibrate harmonically on a rigid slab, with imaginary modes and those under 50 cm⁻¹ raised to that, which understates the entropy of what is loosely bound.", "°C": [200, 300, 400], "rev-vdW-DF2_zero_point_change_on_adsorbing_eV": 0.01, "free_energy_of_adsorption_at_10_Pa_eV": {"rev-vdW-DF2": [-0.42, -0.16, 0.1], "r²SCAN+rVV10": [-0.69, -0.43, -0.17], "optB88-vdW": [-0.38, -0.12, 0.14], "RPBE": [0.5, 0.76, 1.01]}, "log10_rate_constant_per_s": {"rev-vdW-DF2": [-0.3, 2.7, 4.8], "r²SCAN+rVV10": [-3.3, 0.3, 2.7], "optB88-vdW": [0.1, 3.0, 5.0], "RPBE": [9.4, 10.7, 11.6], "range": [12.7, 10.4, 8.9], "range_without_RPBE": [3.4, 2.7, 2.3]}}, "in_rev-vdW-DF2": {"bonded": "C to 2 Rh; C to 1 Rh", "bonds_to_the_slab_Å": {"C1–Rh(s)": [2.19, 2.38], "C4–Rh(s)": [2.13]}, "own_bonds_Å": {"C1–H2": 1.09, "C1–H3": 1.13, "C1–C4": 1.43, "C4–H5": 1.1, "C4–C6": 1.5, "C6–H7": 1.1, "C6–H8": 1.11, "C6–H9": 1.1}, "bader_charge_e": -0.08, "bader_charges_e": {"C1": -0.18, "H2": 0.05, "H3": 0.02, "C4": -0.06, "H5": 0.03, "C6": 0.03, "H7": 0.01, "H8": 0.01, "H9": 0.02}, "work_function_eV": {"clean": 5.15, "with_it": 4.63}, "d_band_centre_of_the_bonded_atoms_when_clean_eV": -1.59, "largest_move_of_a_slab_atom_Å": 0.08, "wavenumbers_cm-1": "60 72 135 196 215 332 389 416 721 828 871 939 972 1011 1146 1166 1323 1353 1378 1413 1432 2635 2900 2965 2990 3005 3063", "poses_and_their_eV_above_it_on_the_structures_mesh": [["C to 2 Rh; C to 1 Rh", 0.0], ["C to 2 Rh; C to 1 Rh", 0.02], ["C to 1 Rh (×2)", 0.07], ["C to 1 Rh (×2)", 0.09]], "structure_Å": "C1 0.00 0.00 1.87; H2 -0.65 -0.80 2.23; H3 1.10 -0.23 1.97; C4 -0.37 1.36 2.10; H5 -1.33 1.53 2.60; C6 0.65 2.45 2.30; H7 1.58 2.25 1.75; H8 0.89 2.53 3.37; H9 0.27 3.43 1.97; Rh(s) -0.86 0.90 0.07; Rh(s) 1.27 -0.83 0.03"}, "run_times": ["a search for a fragment's poses with the learned potential PET-MAD (81 atoms): 512 s on 16 vCPUs (Intel Xeon).", "relaxations with a learned potential, and not DFT (81 atoms): 10 s on one shared H100.", "rev-vdW-DF2 relaxation of a slab, 6 runs (72 to 81 atoms): 34 to 202 s each on 16 vCPUs (AMD EPYC, Intel Xeon).", "rev-vdW-DF2 single point on a slab, with a search for lower electronic states, 3 runs (72 to 81 atoms): 25 to 375 s each on 16 vCPUs (AMD EPYC).", "r²SCAN+rVV10 single point on a slab, with a search for lower electronic states, 2 runs (72 to 81 atoms): 122 to 186 s each on 16 vCPUs (AMD EPYC).", "optB88-vdW single point on a slab, with a search for lower electronic states, 2 runs (72 to 81 atoms): 38 to 57 s each on 16 vCPUs (AMD EPYC).", "RPBE single point on a slab, with a search for lower electronic states, 2 runs (72 to 81 atoms): 29 to 92 s each on 16 vCPUs (AMD EPYC, Intel Xeon).", "rev-vdW-DF2 force constants of an adsorbate by finite differences in the DFT code, 2 runs (81 atoms): 437 to 537 s each on 16 vCPUs (AMD EPYC)."]}